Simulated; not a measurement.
{"material": "amorphous Si₆₂Na₂₀Li₁₈ oxide", "nominal_atomic_percent": {"Li": 7.41, "Na": 8.23, "O": 58.85, "Si": 25.51}, "how_its_cells_were_made": "The learned potential PET-MAD-S 1.6 cooled 6 melts of about 102 atoms (starting temperature 3700 to 4500 K) at 100 to 120 K/ps, with its pressure corrected to DFT's, to 45% of their starting temperature, and then to 300 K in a few ps. VASP, in r²SCAN+rVV10 without spin, then relaxed each glass's atoms and volume at 0 K. Springs kept the hot anions from pairing. So fast a quench leaves more disorder than a real glass has, and the composition may really crystallise or unmix.", "cell": "Number 1 of 6. One cell's values scatter about the glass's.", "atoms_in_the_cell": {"Li": 8, "Na": 8, "O": 60, "Si": 26}, "structure": {"method": "A learned potential's quench, last relaxed in r²SCAN+rVV10 by our DFT code.", "cubic_cell_side_angstrom": 11.451, "positions_angstrom": {"Li": [[1.89, 1.41, 2.19], [7.7, 8.58, 9.77], [10.62, 4.98, 5.98], [9.04, 0.74, 8.55], [10.53, 9.94, 9.32], [3.28, 6.3, 8.03], [0.06, 8.01, 3.74], [7.84, 1.65, 6.36]], "Na": [[11.17, 8.84, 0.96], [4.1, 3.82, 0.19], [11.14, 10.95, 4.15], [11.25, 5.1, 3.07], [4.8, 3.09, 6.18], [2.62, 9.43, 9.14], [5.24, 7.48, 1.42], [5.59, 6.8, 9.65]], "O": [[2.49, 10.94, 1.42], [4.52, 4.42, 4.06], [0.46, 1.81, 10.82], [3.49, 5.41, 9.66], [8.56, 10.18, 8.78], [2.41, 2.45, 9.2], [6.97, 5.78, 5.83], [7.66, 8.11, 4.68], [2.52, 5.82, 0.61], [0.45, 8.98, 8.59], [7.48, 11.09, 0.08], [1.35, 6.68, 7.51], [9.45, 1.1, 10.4], [5.7, 10.84, 9.65], [0.26, 6.2, 5.07], [0.33, 0.82, 7.07], [10.18, 8.95, 4.54], [8.02, 2.1, 0.87], [4.96, 10.91, 0.71], [2.03, 8.16, 5.39], [7.79, 6.95, 8.95], [2.78, 8.27, 1.54], [3.33, 9.73, 3.67], [5.22, 7.62, 5.69], [0.48, 6.9, 2.01], [1.77, 10.74, 5.55], [8.96, 4.23, 4.96], [4.74, 1.57, 8.57], [1.13, 4.35, 10.45], [9.0, 5.13, 7.31], [3.47, 1.82, 1.02], [1.29, 6.97, 10.05], [5.3, 5.09, 1.47], [7.01, 1.66, 9.86], [2.7, 0.14, 7.89], [4.05, 9.77, 6.23], [11.12, 10.65, 11.06], [6.99, 3.26, 6.51], [8.59, 1.86, 3.47], [1.93, 3.86, 4.06], [11.41, 3.04, 8.49], [9.18, 7.71, 6.75], [4.18, 7.92, 8.15], [6.37, 9.22, 7.45], [8.43, 10.17, 6.09], [6.06, 6.49, 3.47], [6.26, 8.72, 11.14], [10.46, 6.68, 8.78], [0.81, 9.55, 2.82], [2.8, 6.2, 3.13], [0.76, 1.56, 3.73], [6.94, 3.97, 3.32], [9.44, 1.88, 7.15], [10.41, 1.18, 1.39], [3.19, 0.17, 10.39], [2.39, 1.89, 5.85], [9.51, 3.72, 2.36], [6.93, 0.35, 7.54], [0.08, 3.14, 5.86], [2.83, 5.67, 5.72]], "Si": [[10.81, 0.71, 11.28], [2.04, 6.81, 1.8], [8.43, 3.52, 3.63], [1.51, 6.7, 5.89], [10.95, 2.24, 7.14], [1.83, 0.51, 6.58], [9.01, 6.67, 8.0], [8.96, 8.72, 5.48], [7.89, 4.53, 6.26], [7.62, 10.24, 7.49], [3.03, 5.06, 4.22], [6.51, 7.03, 4.93], [3.25, 1.1, 9.07], [9.23, 2.11, 1.95], [6.09, 10.28, 11.16], [5.68, 4.96, 2.97], [2.15, 5.65, 10.48], [1.26, 2.58, 4.81], [7.96, 1.1, 11.06], [2.83, 9.55, 5.19], [0.95, 2.93, 9.75], [3.59, 0.33, 0.55], [0.45, 7.41, 8.7], [4.95, 8.61, 6.96], [2.31, 9.63, 2.38], [6.09, 0.74, 8.88]]}}, "density": {"method": "The volume that VASP's r²SCAN+rVV10 gave after the learned potential's quench.", "known_error": "It was 4% from the measured density (root mean square) in 45 oxide glasses and dense films.", "g_per_cm3": 2.13}, "thermal_conductivity": {"method": "Calculated by the harmonic theory of Allen and Feldman, in r²SCAN+rVV10 without spin, by our plane-wave PAW DFT code. That relaxed the cell's atoms again at its volume, to 0.003 eV/Å, and found its force constants by perturbation theory, at 500 eV and Γ. They were interpolated to 4×4×4 wavevectors, with the long-ranged forces of the Born charges. A mode's diffusivity sums its couplings to the others by the heat flux, and we gave that sum's delta function a Gaussian's standard deviation of 1.3 meV, which is four spacings of the lower half of the modes. The modes have Bose–Einstein statistics, and the structure is frozen at every temperature. Anharmonicity, the long free paths of sound waves, any electrons' heat and a film's interfaces are left out.", "known_error": "It usually reads low, and it failed its check on films. For about 55 bulk oxide glasses at room temperature, it gave a median 0.8 of the measured value, and 0.65 to 1.1 for eight in ten. About a quarter of those were measured as diffusivities, which we multiplied by our own heat capacities. For 19 oxide and nitride films the median was 0.8 too, but that range was 0.5 to 1.6, and it predicted the changes between one laboratory's films no better than assuming none. In–Zn and In–Ga–Zn oxides read 0.45 to 0.75, and no oxide of Hf or Zr could be checked. Other temperatures are nearly unchecked, and the cold values can be much lower still, as Si₃N₄'s was at 100 K.", "at_300_k_w_per_m_k": 0.757, "along_x_y_and_z_at_300_k_w_per_m_k": [0.701, 0.76, 0.809], "by_temperature_w_per_m_k": {"100 K": 0.389, "150 K": 0.532, "200 K": 0.631, "250 K": 0.703, "300 K": 0.757, "400 K": 0.831, "500 K": 0.878, "600 K": 0.909}}, "dielectric_response": {"method": "Perturbation theory in r²SCAN+rVV10 by our DFT code, on a shifted 2×2×2 mesh, with the ions' part from the harmonic modes at Γ. One soft mode can dominate that part in a cell.", "known_error": "These weren't themselves checked against measurements. In 356 oxide cells both constants were a median 2% above those of a method in VASP, whose static constant erred by about 25% against measured oxides. That one was 1.6 to 1.8 times too high for five of nine films with much La or Zr, and only 0.4 to 0.6 of the four highest measured constants, those of Nb₂O₅, SrTa₂O₆, LaLuO₃ and a bismuth borate.", "electronic_dielectric_constant": 2.13, "static_dielectric_constant": 5.16, "mean_born_charges_e": {"Li": 1.0, "Na": 1.08, "O": -1.57, "Si": 2.98}}, "run_times": ["r²SCAN+rVV10 relaxation, perturbation theory with a field and Allen–Feldman sums in our DFT code (102 atoms): 492 s on 16 vCPUs (AMD EPYC)."]}